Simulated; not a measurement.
{"formula": "Fe3GaC", "space_group": "R-3m", "property": "Bader charges", "method": {"name": "r²SCAN, with Bader's analysis of the density", "program": "our DFT code", "known_error": "In our tests on over 100 crystals, our DFT code's and VASP's mean charges of an element differed by 0.01 e in the median, and by about 0.3 e at most, in perchlorates, where our DFT code's match a calculation with all the electrons."}, "notes": ["A Bader charge is not an oxidation state: in a salt it's usually smaller, and in an alloy it also counts how the atoms share the space.", "Our own script averages the atoms' charges, and gives any maximum of the density on a bond between two like atoms of a non-metal or metalloid to those atoms.", "Electrons between the atoms, as in an electride, count as an atom's unless the density has a maximum there.", "The remaining notes are on the crystal's structure and ground state.", "r²SCAN puts the magnetic metals Cr, Fe and Co too low in energy beside many of their compounds, so one that has been made can seem unstable, most of all where that element is among its competing phases.", "r²SCAN can give a metal moments that are too large, or that the real one lacks, and can choose the wrong order."], "structure": {"cell": {"a": 5.304, "c": 6.943}, "sites": [["Fe", "9d", 0.5, 0, 0.5], ["Ga", "3b", 0, 0, 0.5], ["C", "3a", 0, 0, 0]], "relaxed_in": "r²SCAN", "starting_structure": "a calculated one, made by putting other elements into a structure from the Materials Project or the Crystallography Open Database and relaxing it with the learned potential PET-OMat"}, "values": {"mean_charges_e": {"Fe": 0.5, "Ga": -0.04, "C": -1.45}, "mean_basin_volumes_Å3": {"Fe": 10.8, "Ga": 14.9, "C": 9.0}}, "ground_state": {"method": "r²SCAN", "program": "our DFT code", "energy_above_hull_meV_per_atom": 134, "magnetic_order": "antiferromagnetic"}, "notes_on_the_results": {"notes": ["The remaining notes are on the crystal's structure and ground state.", "The crystal's relaxation began in space group Pm-3m with 5 atoms in the primitive cell, and didn't keep that symmetry."]}, "run_times": {"this_property": ["Our DFT code, r²SCAN single point with Bader charges (10 atoms, 800 k-points, spin-polarised): 23 s on 16 vCPUs (AMD EPYC)."]}}